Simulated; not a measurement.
{"formula": "Na3VBr6", "space_group": "C2", "property": "relaxed structure and formation energy", "method": {"name": "r²SCAN+U+rVV10 (U = 1 eV on V)", "program": "dft", "known_error": "On oxides and halides with a U in our tests, it missed measured formation enthalpies by 0.03 eV per atom and volumes by 2% on average. Its competing phases and elements may have used any of our builds. Put on one zero, their energies agreed within 0.13 meV per atom in nine of ten, but about one magnetic run in fifty ended in another state."}, "notes": ["A learned potential took the relaxation's first steps, and DFT finished it. No distortion of lower symmetry was looked for, except any that an order of spins or orbitals brings, so the crystal may be unstable against one.", "The hull is built from a list of measured and predicted phases of these elements, in the same method. Most of those were relaxed by a learned potential and then loosely by DFT, which in a few left the potential's cell as it was.", "The energies of the metals with a U, and of O₂, F₂ and Cl₂, each have a shift that is fitted to measured formation enthalpies.", "A label such as Na1 counts that element's sites, in the structure's order.", "The formation energy is relative to bcc Na, V's fitted energy and solid Br₂.", "Our list of phases has no other structure of this formula, so none was compared.", "In our tests on five chlorides and bromides, the gap in r²SCAN with a U was up to 1.5 eV too narrow.", "r²SCAN+U+rVV10 can choose the wrong magnetic order, or give one to a crystal that really has none."], "caution": "Some of these results are doubtful; see the notes after them.", "structure": {"cell": {"a": 7.1, "b": 12.073, "c": 6.946, "beta": 110.69}, "sites": [["Na", "2a", 0, 0, 0], ["Na", "2a", 0, 0.331, 0], ["Na", "2b", 0, 0.8427, 0.5], ["V", "2a", 0, 0.664, 0], ["Br", "4c", 0.2159, 0.6644, 0.7719], ["Br", "4c", 0.2283, 0.813, 0.2319], ["Br", "4c", 0.2299, 0.5143, 0.233]], "relaxed_in": "r²SCAN+U+rVV10 (U = 1 eV on V)", "before_relaxation": {"source": "a calculated one, made by putting other elements into a structure from the Materials Project or the Crystallography Open Database and relaxing it with the learned potential PET-OMat", "space_group": "C2", "cell": {"a": 7.269, "b": 12.3, "c": 7.292, "beta": 109.57}, "sites": [["Na", "2a", 0, 0, 0], ["Na", "2a", 0, 0.3322, 0], ["Na", "2b", 0, 0.8356, 0.5], ["V", "2a", 0, 0.6628, 0], ["Br", "4c", 0.2152, 0.6658, 0.7837], ["Br", "4c", 0.2153, 0.8102, 0.2224], ["Br", "4c", 0.2223, 0.5159, 0.2208]]}}, "values": {"formation_energy_eV_per_atom": -1.467, "energy_above_hull_meV_per_atom": 33, "band_gap_eV": 1.4, "gap_is_direct": false, "least_direct_gap_eV": 1.48, "density_g_per_cm3": 3.57, "volume_Å3_per_atom": 27.85, "magnetic_order": "ferromagnetic", "kind_of_order_is_decided_in_this_method": false, "net_moment_μB_per_formula_unit": 2.0, "dimensions_of_bonding": 3, "is_polar": true, "nearest_neighbours_Å": {"V–Br": 2.56, "Na–Br": 2.87}, "neighbours": {"Na1 and Na2": "6 Br at 2.87 to 2.93 Å [NaBr₆ octahedron, angles 77 to 97°]", "Na3": "6 Br (2 at 2.89, 2 at 2.92 and 2 at 2.98 Å) [NaBr₆ octahedron, angles 77 to 96°]", "V": "6 Br (2 at 2.56, 2 at 2.57 and 2 at 2.59 Å) [VBr₆ octahedron]", "Br1, Br2 and Br3": "1 V at 2.56 to 2.59 Å and 3 Na at 2.87 to 2.98 Å"}, "shortest_distances_of_other_pairs_Å": {"Na–Na": 3.96}, "lowest_mixture_of_other_formulas": [{"formula": "NaBr", "space_group": "Fm-3m", "share_of_atoms": 0.6, "formation_energy_eV_per_atom": -1.8, "structure_is_from": "the Materials Project"}, {"formula": "VBr3", "space_group": "P-1", "share_of_atoms": 0.4, "formation_energy_eV_per_atom": -1.048, "structure_is_by_analogy": true}], "energy_above_that_mixture_meV_per_atom": 33}, "notes_on_the_results": {"notes": ["Another state ties with parallel spins, which are shown by convention.", "The lowest orders that were compared lie within 1 meV per magnetic atom of each other, so in this method the crystal would order only below about 10 K, if at all, unless other pairs of spins couple more strongly.", "Through their 6 Br, Na1 and Na2 each share edges with 5 Na and 3 V, and corners with 2 Na (Na–Br–Na 167°). Through its 6 Br, Na3 shares edges with 4 Na and 2 V, and corners with 4 Na (Na–Br–Na 167°) and 2 V. Through its 6 Br, V shares edges with 8 Na, and corners with 2 Na.", "The magnetic order is undecided, since the lowest states are too close to rank with confidence.", "The gap depends on the order: in r²SCAN+U+rVV10 and on the same k-points, another state, with opposed spins and no net moment, has a gap that is 0.20 eV wider.", "Occupations of the d shells' natural orbitals, out of 1 for each spin, with U = 1 eV on V: V, majority 1.00 × 2, 0.32, 0.30, 0.13 and minority 0.24, 0.23, 0.08, 0.06 × 2.", "The electrons with a U may settle in several states, and this is the lowest that a search found in this cell.", "The band gap is indirect, from the zone-boundary point k = (0, 1, 0) to Γ. Both edges of the gap belong to the majority spin. The least direct gap within one spin lies at the zone-boundary point k = (0, 1, 0). Here k is in the reciprocal axes of the conventional cell."]}, "run_times": {"relaxation_and_ground_state": ["The learned potential PET-OMat, first guess at the structure, which DFT may not use (10 atoms): 8 s on 4 vCPUs (AMD EPYC).", "r²SCAN+U+rVV10 single point, 8 runs (10 atoms): from 10 s (36 k-points, light settings) to 47 s (32 k-points, spin-polarised) on 4 vCPUs (Intel Xeon), summing to 3.9 min.", "r²SCAN+U+rVV10 single point, 8 runs (spin-polarised): from 6 s (20 atoms, 20 k-points, light settings) to 98 s (20 atoms, 90 k-points) on 16 vCPUs, summing to 3.8 min.", "r²SCAN+U+rVV10 search for the lowest filling of the orbitals, 2 runs (10 atoms, spin-polarised, light settings): 34 s (12 k-points) and 90 s (8 k-points) on 4 vCPUs (Intel Xeon).", "r²SCAN+U+rVV10 relaxation (10 atoms, 32 k-points, spin-polarised, 5 steps): 19 s on 16 vCPUs (Intel Xeon).", "r²SCAN+U+rVV10 single point with band energies, 2 runs (10 atoms, 180 k-points, spin-polarised): 19 s (bands at 64 k-points) and 28 s (bands at 10 k-points) on 16 vCPUs (Intel Xeon).", "Together these used 1.7 vCPU-hours."]}}